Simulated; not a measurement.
{"fragment": "CH3CH2C", "formula": "C3H5", "face": "Co(0001)", "about": "Part of a network of reactions for the thermal atomic layer deposition of Co on itself. The slab was cut from the crystal at rev-vdW-DF2's lattice (a = 2.478, c = 4.003 Å), and is 6.0 Å thick, with its lowest 50% of atoms held. It's a magnet in rev-vdW-DF2, with up to 1.7 μB on an atom, and the learned potentials that proposed its structures take no spin. In rev-vdW-DF2's tests of this slab with Cl, CO and an adatom, a finer k-mesh than the energies' moved an energy of adsorption by up to 0.02 eV (1.2%), a wider cell (where the site was the same) by 0.01 eV (0.7%), and more held layers by 0.02 eV (0.9%), where the percentages are of those energies' mean size. r²SCAN+rVV10 makes the clean slab a stronger magnet than rev-vdW-DF2 does (1.80 μB an atom against 1.67), and can stand apart on it: counted from CH₄ and H₂, it puts a C atom 0.67 eV higher, against at most 0.13 on the pure metals without spin.", "method": "Plane-wave PAW DFT. rev-vdW-DF2 made the structures and vibrations, from starts that learned potentials proposed, and r²SCAN+rVV10, optB88-vdW and RPBE are single points on those structures. optB88-vdW is close kin to rev-vdW-DF2, so their agreement shows little, and RPBE has no dispersion, so it binds large fragments too weakly. A star marks what is adsorbed. Each fragment is alone in its cell on a clean face, where a film that grows is crowded and rough. Energies are electronic, with no zero-point energy unless they say so. The slab is Co64, with its lowest 32 atoms held, in a cell of 0.85 nm² by 22.5 Å, with a dipole correction. Its k-mesh is 2×2 shifted for structures and 3×3 shifted for energies, which are extrapolated from a Gaussian smearing of 0.2 eV. Each energy had a search for lower electronic states. rev-vdW-DF2's also tested for a magnet, and the other methods have spin only where it found one. Free molecules and solids were relaxed in rev-vdW-DF2 too, in cells and meshes of their own, and each method has one cutoff for them and the slab. Atoms count as bonded within 1.22 times the sum of their covalent radii plus 0.1 Å, and hollows of different stacking aren't told apart. Wavenumbers are with the slab held still, so by the reduced mass the stretch of a bond to one of its atoms is too low, by up to about half where that atom is much the lighter.", "search": "The learned potential PET-MAD relaxed 112 starts, which were made by docking it at random sites. It then tried 64 changes to the lowest. Another learned potential relaxed 144 more starts. DFT relaxed 4 of the proposed structures.", "known_errors": ["Against 9 binding energies of H, O and small molecules on Ru, Rh and Ir, derived from measurements, the mean absolute error was 0.33 eV (29% of the mean size) in rev-vdW-DF2, 0.49 (43%) in r²SCAN+rVV10, 0.33 (29%) in optB88-vdW and 0.29 (25%) in RPBE. In rev-vdW-DF2, all of them were too strong. RPBE's error is mostly that of NH₃ and two alkanes, which it binds too weakly or not at all. In rev-vdW-DF2, 7 differences between them of over 0.2 eV (0.61 on average) were 25% off, and 100% had the right sign. So rev-vdW-DF2 missed our pass mark (0.2 eV and 25%, with differences under 50% off and 85% right in sign). Trends between faces are barely tested. No measured case had a halogen, a precursor or a large ligand, or was on Mo or a compound.", "A random 75 early fragments were searched again, about three times as hard and from another seed. In rev-vdW-DF2 that found a state over 0.1 eV lower (3% of a mean formation energy) in 6 of them, by at most 0.8 eV. The larger ones among them had had about 50 to 65 starts on PET-MAD, where later ones have 112."], "first_starts_that_became_something_else_on_PET-MAD": {"CH3CHC* + H*": 1}, "formation_energy_eV": {"reaction": "3 CH4(g) → CH3CH2C* + 3.5 H2(g)", "rev-vdW-DF2": 1.85, "r²SCAN+rVV10": 2.43, "optB88-vdW": 1.85, "RPBE": 2.9, "range": "1.05 eV, 47% of their mean size (0.58 eV without RPBE)", "signs": "agree"}, "in_rev-vdW-DF2": {"bonded": "C to 3 Co", "bonds_to_the_slab_Å": {"C1–Co(s)": [1.87, 1.88, 1.88]}, "own_bonds_Å": {"C1–C2": 1.5, "C2–H3": 1.11, "C2–H4": 1.1, "C2–C5": 1.53, "C5–H6": 1.1, "C5–H7": 1.1, "C5–H8": 1.1}, "bader_charge_e": -0.41, "bader_charges_e": {"C1": -0.53, "C2": 0.05, "H3": 0.02, "H4": 0.02, "C5": 0.03, "H6": 0.0, "H7": -0.0, "H8": 0.0}, "work_function_eV": {"clean": 5.21, "with_it": 4.69}, "d_band_centre_of_the_bonded_atoms_when_clean_eV": -1.39, "moment_of_the_cell_μB": {"clean": 106.89, "with_it": 104.9}, "largest_move_of_a_slab_atom_Å": 0.06, "wavenumbers_cm-1": "46 93 122 224 243 372 382 514 741 912 1006 1015 1076 1214 1250 1349 1389 1434 1440 2902 2931 2933 3000 3013", "structure_Å": "C1 0.00 0.00 1.22; C2 -0.02 -0.01 2.72; H3 0.64 0.80 3.08; H4 -1.04 0.26 3.06; C5 0.41 -1.34 3.34; H6 0.35 -1.29 4.44; H7 -0.25 -2.16 2.99; H8 1.44 -1.60 3.05; Co(s) -1.26 -0.73 0.04; Co(s) 0.00 1.46 0.05; Co(s) 1.26 -0.72 0.04"}, "run_times": ["a search for a fragment's poses with the learned potential PET-MAD (72 atoms): 403 s on 16 vCPUs (AMD EPYC).", "relaxations with a learned potential, and not DFT (72 atoms): 13 s on one shared H100.", "rev-vdW-DF2 relaxation of a slab, 5 runs (64 to 72 atoms): 82 to 590 s each on 16 vCPUs (AMD EPYC, Intel Xeon).", "rev-vdW-DF2 single point on a slab, with a search for lower electronic states, 3 runs (64 to 72 atoms): 138 to 294 s each on 16 vCPUs (Intel Xeon).", "r²SCAN+rVV10 single point on a slab, with a search for lower electronic states, 2 runs (64 to 72 atoms): 241 to 313 s each on 16 vCPUs (AMD EPYC).", "optB88-vdW single point on a slab, with a search for lower electronic states, 2 runs (64 to 72 atoms): 159 to 277 s each on 16 vCPUs (AMD EPYC, Intel Xeon).", "RPBE single point on a slab, with a search for lower electronic states, 2 runs (64 to 72 atoms): 124 to 259 s each on 16 vCPUs (AMD EPYC, Intel Xeon).", "rev-vdW-DF2 force constants of an adsorbate by finite differences in the DFT code, 2 runs (72 atoms): 911 to 923 s each on 16 vCPUs (Intel Xeon)."]}